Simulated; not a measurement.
{"material": "amorphous As₇S₆₉Se₂₄", "nominal_atomic_percent": {"As": 7.0, "S": 69.0, "Se": 24.0}, "how_its_cells_were_made": "A learned potential (a NEP) cooled 6 melts of about 100 atoms (starting temperature 1200 K) at 0.7 K/ps, under 0.3 GPa, and another, PET-MAD, annealed them. VASP, in r²SCAN+rVV10 without spin, then relaxed each glass's atoms and volume at 0 K. The melts were cooled under a load, which was chosen to bring six trial glasses near their measured densities. So fast a quench leaves more disorder than a real glass has, and the composition may really crystallise or unmix.", "cell": "Number 2 of 6. One cell's values scatter about the glass's.", "atoms_in_the_cell": {"As": 8, "S": 70, "Se": 24}, "structure": {"method": "A learned potential's quench, last relaxed in r²SCAN+rVV10 by our DFT code.", "cubic_cell_side_angstrom": 14.231, "positions_angstrom": {"As": [[9.92, 2.97, 12.52], [12.72, 1.59, 4.69], [13.42, 5.56, 10.01], [4.47, 2.73, 4.7], [4.87, 7.61, 5.6], [6.45, 7.18, 12.27], [11.97, 0.76, 10.01], [9.62, 11.34, 5.07]], "S": [[8.0, 12.73, 4.38], [5.47, 13.09, 1.15], [1.24, 8.22, 3.04], [13.42, 0.06, 8.38], [0.25, 13.68, 14.09], [12.48, 7.28, 6.51], [13.79, 8.03, 1.94], [11.39, 4.63, 9.49], [10.9, 10.22, 13.15], [1.27, 3.01, 0.57], [0.27, 7.41, 14.22], [13.07, 4.2, 12.99], [6.51, 6.06, 6.13], [3.97, 13.81, 6.68], [8.49, 7.68, 4.16], [9.27, 7.87, 5.92], [5.69, 9.71, 8.12], [1.69, 7.85, 10.52], [7.43, 0.72, 13.22], [2.66, 9.07, 7.26], [3.84, 10.55, 8.28], [13.94, 1.95, 7.73], [11.45, 12.68, 5.51], [8.42, 6.94, 13.71], [0.15, 4.03, 11.41], [8.34, 8.29, 0.9], [4.82, 7.87, 2.26], [12.83, 12.46, 2.48], [4.84, 9.72, 11.23], [4.09, 10.79, 3.78], [3.7, 7.34, 7.55], [3.33, 0.92, 8.15], [5.09, 2.51, 10.67], [13.44, 3.3, 3.4], [8.98, 11.19, 7.28], [7.86, 4.95, 0.21], [0.07, 8.63, 9.82], [4.66, 3.24, 6.72], [10.86, 12.82, 1.94], [8.21, 3.85, 8.29], [3.79, 7.84, 0.48], [2.29, 12.84, 6.03], [2.66, 5.16, 2.75], [3.56, 2.8, 11.93], [6.02, 9.55, 6.12], [0.49, 5.02, 8.23], [9.44, 0.74, 12.98], [1.38, 13.95, 4.56], [12.77, 9.61, 12.55], [8.37, 0.99, 9.91], [10.38, 4.98, 5.11], [12.85, 7.56, 13.09], [3.33, 12.35, 12.71], [6.87, 4.96, 9.53], [7.46, 1.97, 8.34], [13.9, 11.92, 0.86], [3.25, 2.61, 1.04], [6.68, 3.84, 11.19], [7.31, 12.45, 7.36], [7.78, 6.97, 7.35], [1.55, 6.37, 3.99], [7.83, 13.92, 6.08], [9.66, 4.01, 0.32], [10.4, 5.98, 10.63], [12.33, 2.66, 6.65], [6.73, 2.36, 4.13], [12.04, 2.43, 13.15], [12.14, 13.2, 11.42], [9.91, 10.69, 11.42], [2.63, 11.53, 2.53]], "Se": [[6.28, 9.44, 12.94], [5.67, 9.9, 2.5], [4.71, 4.94, 3.52], [10.34, 1.46, 4.18], [6.68, 2.39, 1.97], [4.32, 13.34, 11.06], [10.63, 0.8, 1.96], [12.34, 6.01, 4.69], [2.88, 10.24, 12.02], [7.18, 0.03, 1.25], [0.04, 13.05, 12.01], [3.86, 1.29, 13.62], [12.61, 10.93, 6.13], [0.32, 6.95, 7.15], [9.99, 13.96, 9.07], [2.39, 13.96, 9.73], [12.34, 10.98, 8.52], [8.76, 8.97, 10.59], [14.0, 1.89, 1.7], [4.63, 6.19, 13.55], [10.32, 7.83, 9.27], [9.21, 5.5, 3.42], [2.74, 13.72, 2.79], [0.35, 10.82, 9.16]]}}, "density": {"method": "The volume that VASP's r²SCAN+rVV10 gave after the learned potential's quench.", "known_error": "It was about 4% under the measured density in 32 chalcogenide glasses and films.", "g_per_cm3": 2.73}, "thermal_conductivity": {"method": "Calculated by the harmonic theory of Allen and Feldman, in r²SCAN+rVV10 without spin, by our plane-wave PAW DFT code. That relaxed the cell's atoms again at its volume, to 0.003 eV/Å, and found its force constants by perturbation theory, at 300 eV and Γ. They were interpolated to 4×4×4 wavevectors. The long-ranged forces of the Born charges are left out in this cell, where the filled and empty levels at that k-point, which may be a defect's, lie within 0.5 eV, and the levels there are smeared by 0.05 eV. A mode's diffusivity sums its couplings to the others by the heat flux, and we gave that sum's delta function a Gaussian's standard deviation of 0.51 meV, which is four spacings of the lower half of the modes. The modes have Bose–Einstein statistics, and the structure is frozen at every temperature. Anharmonicity, the long free paths of sound waves, any electrons' heat and a film's interfaces are left out.", "known_error": "It usually reads low, and it failed its check on changes. For about 35 chalcogenide glasses and films at room temperature, it gave a median of about 0.75 of the measured value, and 0.6 to 1.15 for eight in ten. Most bulk selenides read about 0.7, as did Ge₂Sb₂Te₅, the best-measured film, while one laboratory's films and two Te-rich glasses mostly read high. It followed the changes among bulk Ge–Ga–Se glasses, but among like tellurides it did worse than assuming none. Other temperatures are unchecked, and many such glasses soften or crystallise below 600 K.", "cautions": ["Some of these results are doubtful; see the notes after them."], "at_300_k_w_per_m_k": 0.155, "along_x_y_and_z_at_300_k_w_per_m_k": [0.155, 0.133, 0.177], "by_temperature_w_per_m_k": {"100 K": 0.142, "150 K": 0.149, "200 K": 0.152, "250 K": 0.154, "300 K": 0.155, "400 K": 0.156, "500 K": 0.156, "600 K": 0.157}, "notes_on_the_results": {"cautions": ["In this cell, some interpolated modes away from Γ are imaginary, and are left out."]}}, "run_times": ["r²SCAN+rVV10 relaxation, perturbation theory and Allen–Feldman sums in our DFT code (102 atoms): 737 s on 16 vCPUs (AMD EPYC)."]}